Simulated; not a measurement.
{"formula": "WSiO5", "space_group": "C2/c", "property": "phonon spectrum", "method": {"name": "harmonic phonons by finite displacements in r²SCAN", "program": "Our DFT code for the forces and phonopy 4.13 for the dynamical matrices, with our own scripts for the force constants, their interpolation and the sums", "known_error": "In our tests of r²SCAN, 11 of 136 crystals with a measured structure had an imaginary mode, and in 7 crystals whose lowest mode was at 20i to 73i cm⁻¹, VASP's lay within 9 cm⁻¹ of it. Those tests had phonopy's usual interpolation, and not this one, which hasn't been tested against measurement. It's least sure for the softest sound waves, which it can make too stiff or too soft, above all in layers, chains or molecules."}, "notes": ["The force constants are from frozen waves at 6 distinct wavevectors, on a superlattice that is at least 10 Å across.", "The LO–TO splitting is from Born charges and ε∞ found by perturbation theory in our DFT code with r²SCAN.", "The optical frequencies at Γ are without the shift of the longitudinal modes.", "The zone's boundary is listed only where a wave doubles the cell.", "A negative frequency is an imaginary one.", "Wavevectors q are in the reciprocal axes of the conventional cell.", "The values leave out spin–orbit coupling.", "The remaining notes are on the crystal's structure and ground state.", "The gap in r²SCAN is typically 20 to 30% too narrow, by our tests."], "caution": "Some of these results are doubtful; see the notes after them.", "structure": {"cell": {"a": 7.431, "b": 7.416, "c": 7.341, "beta": 119.51}, "sites": [["W", "4a", 0, 0, 0], ["Si", "4e", 0, 0.3775, 0.25], ["O", "4e", 0, 0.9345, 0.25], ["O", "8f", -0.001, 0.2457, 0.072], ["O", "8f", 0.2054, 0.5005, 0.3517]], "relaxed_in": "r²SCAN", "starting_structure": "a calculated one from the Alexandria database"}, "values": {"has_imaginary_modes": true, "most_imaginary_frequency_cm-1": -205, "most_imaginary_at": "Γ", "highest_frequency_cm-1": 1152, "optical_frequencies_at_gamma_cm-1": [-205, 88, 134, 149, 151, 186, 212, 244, 258, 261, 270, 308, 314, 332, 354, 358, 379, 400, 419, 437, 449, 451, 495, 509, 537, 550, 577, 600, 604, 619, 776, 848, 874, 909, 918, 920, 994, 1056, 1108], "highest_longitudinal_frequency_at_gamma_cm-1": 1150, "frequencies_at_zone_boundary_cm-1": {"q = (1/2, 1/2, 0)": [-186, 48, 73, 99, 102, 120, 161, 191, 199, 220, 224, 229, 284, 293, 308, 326, 334, 341, 346, 361, 395, 416, 450, 453, 475, 512, 512, 545, 545, 583, 593, 602, 638, 789, 850, 885, 913, 918, 988, 1028, 1083, 1148], "q = (1, 0, 0)": [-169, 61, 97, 112, 129, 147, 152, 209, 215, 226, 234, 251, 257, 310, 310, 314, 323, 336, 354, 377, 383, 420, 422, 438, 461, 515, 525, 533, 571, 593, 598, 618, 621, 777, 850, 893, 909, 917, 997, 1016, 1108, 1120], "q = (1/2, 1/2, 1/2)": [66, 85, 101, 129, 141, 164, 164, 204, 211, 216, 226, 249, 272, 283, 312, 324, 338, 356, 370, 378, 391, 398, 414, 444, 483, 484, 544, 550, 584, 586, 615, 631, 698, 740, 862, 888, 913, 915, 994, 1010, 1086, 1127], "q = (1, 0, 1/2)": [74, 74, 133, 133, 190, 190, 196, 196, 220, 220, 247, 247, 265, 265, 299, 299, 353, 353, 365, 365, 393, 393, 430, 430, 483, 483, 555, 555, 582, 582, 629, 629, 698, 698, 871, 871, 916, 916, 1006, 1006, 1114, 1114], "q = (0, 0, 1/2)": [75, 75, 104, 104, 142, 142, 171, 171, 190, 190, 227, 227, 277, 277, 314, 314, 373, 373, 382, 382, 402, 402, 427, 427, 483, 483, 539, 539, 582, 582, 618, 618, 748, 748, 872, 872, 913, 913, 1013, 1013, 1096, 1096]}, "dispersion_cm-1": {"(ζ, 0, 0)": {"ζ = 0": [-205, 0, 0, 0, 88, 134, 149, 151, 186, 212, 245, 258, 261, 271, 308, 332, 354, 355, 379, 400, 419, 437, 449, 451, 454, 496, 509, 537, 558, 577, 600, 604, 619, 776, 851, 874, 909, 920, 994, 1056, 1108, 1150], "ζ = 1/2*": [-177, 59, 84, 107, 121, 144, 145, 178, 188, 210, 240, 244, 294, 297, 307, 314, 320, 349, 349, 370, 394, 435, 438, 454, 460, 510, 513, 541, 551, 598, 604, 605, 619, 786, 857, 890, 915, 922, 971, 1040, 1093, 1142], "ζ = 1": [-169, 61, 97, 112, 129, 147, 152, 209, 215, 226, 234, 251, 257, 310, 310, 314, 323, 336, 354, 377, 383, 420, 422, 438, 461, 515, 525, 533, 571, 593, 598, 618, 621, 777, 850, 893, 909, 917, 997, 1016, 1108, 1120]}, "(0, ζ, 0)": {"ζ = 0": [-205, 0, 0, 0, 88, 134, 151, 160, 186, 213, 244, 261, 270, 270, 308, 314, 338, 354, 358, 382, 400, 419, 447, 449, 495, 509, 514, 537, 550, 577, 600, 604, 619, 776, 848, 909, 918, 920, 989, 1056, 1082, 1108], "ζ = 1/2*": [-178, 52, 68, 73, 111, 161, 163, 182, 204, 211, 225, 267, 268, 280, 293, 319, 347, 349, 359, 362, 388, 418, 435, 448, 478, 512, 523, 527, 562, 584, 590, 607, 633, 773, 859, 904, 906, 927, 986, 1038, 1101, 1102], "ζ = 1": [-169, 61, 97, 112, 129, 147, 152, 209, 215, 226, 234, 251, 257, 310, 310, 314, 323, 336, 354, 377, 383, 420, 422, 438, 461, 515, 525, 533, 571, 593, 598, 618, 621, 777, 850, 893, 909, 917, 997, 1016, 1108, 1120]}, "(0, 0, ζ)": {"ζ = 0": [0, 0, 0, 85, 88, 149, 151, 186, 202, 212, 244, 258, 261, 285, 308, 332, 354, 354, 368, 379, 400, 419, 437, 449, 451, 509, 537, 549, 577, 599, 600, 619, 708, 776, 869, 874, 909, 920, 994, 1056, 1057, 1108], "ζ = 1/4*": [38, 57, 88, 101, 101, 145, 159, 173, 205, 208, 230, 242, 270, 283, 304, 327, 356, 370, 377, 377, 408, 412, 423, 442, 462, 501, 536, 546, 575, 593, 608, 620, 721, 769, 871, 874, 910, 917, 999, 1032, 1080, 1105], "ζ = 1/2": [75, 75, 104, 104, 142, 142, 171, 171, 190, 190, 227, 227, 277, 277, 314, 314, 373, 373, 382, 382, 402, 402, 427, 427, 483, 483, 539, 539, 582, 582, 618, 618, 748, 748, 872, 872, 913, 913, 1013, 1013, 1096, 1096]}}, "density_of_states": {"bin_width_cm-1": 100, "percent_of_modes": [6, 13, 14, 16, 11, 11, 6, 3, 5, 7, 5, 3], "percent_imaginary": 1.0}, "mean_frequency_cm-1": null, "zero_point_energy_meV_per_atom": null, "vibrational_entropy_J_per_K_mol_atoms": null, "isochoric_heat_capacity_J_per_K_mol_atoms": null}, "ground_state": {"method": "r²SCAN", "program": "our DFT code", "energy_above_hull_meV_per_atom": 62, "magnetic_order": "none"}, "notes_on_the_results": {"notes": ["For the interpolation, each force constant, apart from the dipoles' part, which is summed by Ewald's method, is shared among its pair's periodic images, with weights that fall as the seventh power of their distance, and the shares are then adjusted to meet Born and Huang's conditions of rotational invariance and zero stress. That leaves the modes at the superlattice's own wavevectors as they were calculated.", "There are imaginary modes at 3 of the 6 wavevectors that were calculated. The lowest calculated mode is 205i cm⁻¹ at Γ. It has 51% of its kinetic energy on O and 40% on W, and moves the atoms mostly along c. O moves furthest. So the crystal would distort at 0 K, unless zero-point motion prevents it. Heat can make such a structure stable, which harmonic phonons can't show.", "The sums over the modes don't count as values, since they need every mode to be real. With every imaginary mode, which is 1.0% of all, taken as a real one of the same size, the sums over the zone give a mean frequency of 472 cm⁻¹, a zero-point energy of 87.9 meV per atom, and at 298 K an entropy of 15.8 and a heat capacity of 16.5 J/(K·mol of atoms). The lowest gap in the spectrum runs from 794 to 848 cm⁻¹.", "The dispersion's lines are in the reciprocal axes of the conventional cell, and run from Γ up to the wave that doubles the primitive cell. A point with * is interpolated, which is least sure for the lowest branches, and can make a real mode imaginary, or an imaginary one real. At ζ = 0 the longitudinal modes have their shift for that direction."]}, "run_times": {"this_property": ["Our DFT code, r²SCAN single point (14 atoms, 128 k-points): 18 s on 4 vCPUs (Intel Xeon).", "Our DFT code, r²SCAN single point, 106 runs: from 9 s (14 atoms, 128 k-points) to 47 s (28 atoms, 64 k-points) on 16 vCPUs, summing to 47 min.", "Our DFT code, r²SCAN DFPT permittivity and Born charges with their ground state (14 atoms, 100 k-points, 144-point k-mesh for the field's response in a reduced basis): 63 s on 16 vCPUs (AMD EPYC).", "phonopy, phonon spectrum and thermal properties from given force constants (14 atoms): 5 s on 4 vCPUs (AMD EPYC).", "phonopy, phonon spectrum and thermal properties from given force constants (14 atoms): 56 s on 1 vCPU (Intel Xeon).", "phonopy, phonon density of states from given force constants (14 atoms): 14 s on 1 vCPU (Intel Xeon).", "phonopy, phonon dispersion from given force constants (14 atoms): 1 s on 1 vCPU (Intel Xeon).", "Together these used 13 vCPU-hours."]}}